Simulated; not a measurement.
{"formula": "CaMgZn4", "space_group": "F-43m", "property": "plasma frequency and Fermi velocity", "method": {"name": "r²SCAN", "program": "The DFT code and BoltzTraP2 26.3.1", "known_error": "In our tests on 28 metals, its plasma frequencies missed the measured ones by 13% in the median and were mostly too high, most of all in the magnets Fe and FeSn, at 1.7 and 2.6 times the measured."}, "notes": ["BoltzTraP2 interpolated the bands from 165 irreducible k-points. The sums over the Fermi surface are at 300 K, without spin–orbit coupling. The plasma frequency is Drude's, unscreened. All electrons are taken to have one mean free path λ, which isn't calculated. Correlations that make electrons heavier are left out."], "structure": {"cell": {"a": 7.542}, "sites": [["Ca", "4a", 0, 0, 0], ["Mg", "4c", 0.25, 0.25, 0.25], ["Zn", "16e", 0.6253, 0.6253, 0.6253]], "relaxed_in": "r²SCAN", "starting_structure": "a calculated one from the Alexandria database"}, "values": {"plasma_frequency_eV": 6.21, "rms_fermi_velocity_1e5_m_per_s": 9.17, "resistivity_times_mean_free_path_1e-16_ohm_m2": 12.4}, "ground_state": {"method": "r²SCAN", "program": "dft", "energy_above_hull_meV_per_atom": 44, "magnetic_order": "none"}, "notes_on_the_results": {"notes": ["On their own k-mesh, these sums have 0.31 states per eV and atom at the Fermi level."]}, "run_times": {"this_property": ["r²SCAN single point with band energies, 5 runs (6 atoms, 432 k-points): from 10 s (bands at 35 k-points) to 32 s (bands at 320 k-points) on 4 vCPUs (AMD EPYC), summing to 1.8 min.", "BoltzTraP2, band interpolation and Boltzmann transport, 3 runs (6 atoms): from 10 s (6 bands, 73 irreducible k-points) to 11 s (5 bands, 35 irreducible k-points) on 4 vCPUs (Intel Xeon), summing to 31 s.", "Together these used 9.1 vCPU-minutes."]}}